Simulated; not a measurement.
{"series": "The ions of SiFₙ(NH2)2, in the gas", "what_changes": "the number of F ligands, n", "about": "These values are gathered from the members' own records, and the series may have further members that aren't given here. A pair of members is compared in the methods that have both. The methods disagree on it if two put it in opposite orders, each by more than any stated margin, and it's otherwise too close to tell if one is within that margin. Signs are counted likewise. A percentage is null where the mean size is within the margin. Agreement between methods doesn't show that they're right.", "quantities": [{"quantity": "the vertical ionisation energy, in eV", "methods_and_checks": ["Single points in PySCF, in a triple-zeta basis with diffuse functions (quadruple zeta for CCSD(T)), on ωB97X-D3(BJ) structures, with a shared spin–orbit shift and, unless the value is vertical, zero-point energy. A member may never have been made. The check that follows covers only the members that are marked as within it. On 58 measured vertical ionisation energies of main-group molecules (all closed-shell, and mostly halides, hydrides and organics), ωB97M-V is off by a mean of 0.14 eV (1.3%), which passes the limit of 3% that was set beforehand, as do its trends."], "members": [{"member": "Si(NH2)2", "ωB97M-V": 8.83, "PBE0-D3(BJ)": 8.66, "r²SCAN-D4": 8.53, "B2GP-PLYP-D3(BJ)": 8.71, "CCSD(T)": 8.84}, {"member": "SiF(NH2)2", "ωB97M-V": 7.85, "PBE0-D3(BJ)": 8.05, "r²SCAN-D4": 8.02, "B2GP-PLYP-D3(BJ)": 7.97, "CCSD(T)": 7.97}, {"member": "SiF2(NH2)2", "ωB97M-V": 10.76, "PBE0-D3(BJ)": 10.42, "r²SCAN-D4": 10.16, "B2GP-PLYP-D3(BJ)": 10.71, "CCSD(T)": 10.93}], "agreement": {"margin": 0.05, "all methods": {"on_each_member's_sign": {"agree": 3, "disagree": 0}, "on_each_pair's_order": {"agree": 3, "disagree": 0}}, "PBE0-D3(BJ) against ωB97M-V": {"on_each_member's_sign": {"agree": 3, "disagree": 0}, "on_each_pair's_order": {"agree": 3, "disagree": 0}, "mean_difference": -0.103, "mean_absolute_difference_as_percent_of_the_mean_size": 2.6, "mean_absolute_difference_in_changes_between_members_as_percent_of_their_mean_size": 18.6}, "r²SCAN-D4 against ωB97M-V": {"on_each_member's_sign": {"agree": 3, "disagree": 0}, "on_each_pair's_order": {"agree": 3, "disagree": 0}, "mean_difference": -0.243, "mean_absolute_difference_as_percent_of_the_mean_size": 3.9, "mean_absolute_difference_in_changes_between_members_as_percent_of_their_mean_size": 26.5}, "B2GP-PLYP-D3(BJ) against ωB97M-V": {"on_each_member's_sign": {"agree": 3, "disagree": 0}, "on_each_pair's_order": {"agree": 3, "disagree": 0}, "mean_difference": -0.0167, "mean_absolute_difference_as_percent_of_the_mean_size": 1.1, "mean_absolute_difference_in_changes_between_members_as_percent_of_their_mean_size": 8.2}, "CCSD(T) against ωB97M-V": {"on_each_member's_sign": {"agree": 3, "disagree": 0}, "on_each_pair's_order": {"agree": 3, "disagree": 0}, "mean_difference": 0.1, "mean_absolute_difference_as_percent_of_the_mean_size": 1.1, "mean_absolute_difference_in_changes_between_members_as_percent_of_their_mean_size": 5.5}}}, {"quantity": "the adiabatic ionisation energy, in eV", "methods_and_checks": ["Single points in PySCF, in a triple-zeta basis with diffuse functions (quadruple zeta for CCSD(T)), on ωB97X-D3(BJ) structures, with a shared spin–orbit shift and, unless the value is vertical, zero-point energy. A member may never have been made. Each ion has the lowest form that any start reached. Other isomers weren't searched for, and may lie lower. The check that follows covers only the members that are marked as within it. On 34 measured adiabatic ionisation energies of main-group molecules (mostly small hydrides, halides and alkyls, and none of Ga, In, Sn or Zn), ωB97M-V is off by a mean of 0.16 eV (1.6%), which passes the limit of 3% that was set beforehand, as do its trends."], "members": [{"member": "Si(NH2)2", "ωB97M-V": 8.28, "PBE0-D3(BJ)": 8.08, "r²SCAN-D4": 7.97, "B2GP-PLYP-D3(BJ)": 8.13, "CCSD(T)": 8.28}, {"member": "SiF(NH2)2", "ωB97M-V": 6.21, "PBE0-D3(BJ)": 6.42, "r²SCAN-D4": 6.45, "B2GP-PLYP-D3(BJ)": 6.3, "CCSD(T)": 6.32}, {"member": "SiF2(NH2)2", "ωB97M-V": 9.74, "PBE0-D3(BJ)": 9.46, "r²SCAN-D4": 9.26, "B2GP-PLYP-D3(BJ)": 9.68, "CCSD(T)": 9.84}], "agreement": {"margin": 0.05, "all methods": {"on_each_member's_sign": {"agree": 3, "disagree": 0}, "on_each_pair's_order": {"agree": 3, "disagree": 0}}, "PBE0-D3(BJ) against ωB97M-V": {"on_each_member's_sign": {"agree": 3, "disagree": 0}, "on_each_pair's_order": {"agree": 3, "disagree": 0}, "mean_difference": -0.09, "mean_absolute_difference_as_percent_of_the_mean_size": 2.8, "mean_absolute_difference_in_changes_between_members_as_percent_of_their_mean_size": 13.9}, "r²SCAN-D4 against ωB97M-V": {"on_each_member's_sign": {"agree": 3, "disagree": 0}, "on_each_pair's_order": {"agree": 3, "disagree": 0}, "mean_difference": -0.183, "mean_absolute_difference_as_percent_of_the_mean_size": 4.3, "mean_absolute_difference_in_changes_between_members_as_percent_of_their_mean_size": 20.4}, "B2GP-PLYP-D3(BJ) against ωB97M-V": {"on_each_member's_sign": {"agree": 3, "disagree": 0}, "on_each_pair's_order": {"agree": 3, "disagree": 0}, "mean_difference": -0.04, "mean_absolute_difference_as_percent_of_the_mean_size": 1.2, "mean_absolute_difference_in_changes_between_members_as_percent_of_their_mean_size": 6.8}, "CCSD(T) against ωB97M-V": {"on_each_member's_sign": {"agree": 3, "disagree": 0}, "on_each_pair's_order": {"agree": 3, "disagree": 0}, "mean_difference": 0.07, "mean_absolute_difference_as_percent_of_the_mean_size": 0.9, "mean_absolute_difference_in_changes_between_members_as_percent_of_their_mean_size": 3.1}}}, {"quantity": "the peak of the total cross section for ionisation by electrons, in Å²", "methods_and_checks": ["The binary-encounter-Bethe (BEB) model, on PySCF's Hartree–Fock orbitals with its threshold moved to DFT's ionisation energy, or on G₀W₀'s levels from ωB97X-D3(BJ). Both have core potentials beyond Ne. On 13 measured peak cross sections of main-group molecules (etchants, CO2 and halides of Si, Ga, Ge and Sn), BEB on Hartree–Fock's levels is off by a mean of 1.54 Å² (20.6%), and it misses the limits that were set beforehand (20% in values, 50% in their differences, and 85% of those with the right sign). On those 13, BEB on G₀W₀'s levels is off by 22.7%, and misses the limits too. On 7 more (alcohols, oxides of nitrogen and C2H2), which are too few to judge, the two are off by 12.5% and 20.6%, or 16.1% and 19.5% with a rough value for SiMe4."], "members": [{"member": "Si(NH2)2", "BEB on Hartree–Fock's levels": 8.48, "BEB on G₀W₀'s levels": 9.29}, {"member": "SiF(NH2)2", "BEB on Hartree–Fock's levels": 8.58, "BEB on G₀W₀'s levels": 9.6}, {"member": "SiF2(NH2)2", "BEB on Hartree–Fock's levels": 8.97, "BEB on G₀W₀'s levels": 9.93}], "agreement": {"BEB on G₀W₀'s levels against BEB on Hartree–Fock's levels": {"on_each_member's_sign": {"agree": 3, "disagree": 0}, "on_each_pair's_order": {"agree": 3, "disagree": 0}, "mean_difference": 0.93, "mean_absolute_difference_as_percent_of_the_mean_size": 10.7, "mean_absolute_difference_in_changes_between_members_as_percent_of_their_mean_size": 42.9}}}, {"quantity": "the mean static electronic polarisability, in Å³", "methods_and_checks": ["ωB97M-V without its VV10 term, in PySCF, with all electrons in x2c-TZVPPall and diffuse functions. The polarisability is the electronic part alone, from the dipole in small static fields. The check that follows covers only the members that are marked as within it. On 16 measured polarisabilities (of hydrides, halides, three metallocenes and OsO4), ωB97M-V is off by a mean of 0.31 Å³ (3.6%), which passes the limit of 6% that was set beforehand, as do its trends."], "members": [{"member": "Si(NH2)2", "ωB97M-V": 7.67}, {"member": "SiF(NH2)2", "ωB97M-V": 7.33}, {"member": "SiF2(NH2)2", "ωB97M-V": 6.07}]}]}